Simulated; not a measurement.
{"formula": "NaIn2VF6", "space_group": "R-3m", "property": "relaxed structure and formation energy", "method": {"name": "r²SCAN+U (U = 1 eV on V)", "program": "dft", "known_error": "On oxides and halides with a U in our tests, it missed measured formation enthalpies by 0.03 eV per atom and volumes by 1% on average. Its competing phases and elements may have used any of our builds. Put on one zero, their energies agreed within 0.13 meV per atom in nine of ten, but about one magnetic run in fifty ended in another state."}, "notes": ["A learned potential took the relaxation's first steps, and DFT finished it. No distortion of lower symmetry was looked for, except any that an order of spins or orbitals brings, so the crystal may be unstable against one.", "The hull is built from a list of measured and predicted phases of these elements, in the same method. Most of those were relaxed by a learned potential and then loosely by DFT, which in a few left the potential's cell as it was.", "The energies of the metals with a U, and of O₂, F₂ and Cl₂, each have a shift that is fitted to measured formation enthalpies.", "In our tests on fluorides of Cr and Co, the method favoured the metal's higher valence by about 0.2 eV per metal atom, which bears on the energy above the hull.", "The formation energy is relative to bcc Na, tetragonal In, V's fitted energy and F₂'s fitted energy.", "Our list of phases has no other structure of this formula, so none was compared.", "In our tests on five chlorides and bromides, the gap in r²SCAN with a U was up to 1.5 eV too narrow. We have tested no fluoride, whose gap may be several eV too narrow.", "r²SCAN+U can choose the wrong magnetic order, or give one to a crystal that really has none."], "caution": "Some of these results are doubtful; see the notes after them.", "structure": {"cell": {"a": 5.933, "c": 14.936}, "sites": [["Na", "3a", 0, 0, 0], ["In", "6c", 0, 0, 0.2425], ["V", "3b", 0, 0, 0.5], ["F", "18h", 0.157, 0.843, 0.5735]], "relaxed_in": "r²SCAN+U (U = 1 eV on V)", "before_relaxation": {"source": "a calculated one from the Alexandria database", "space_group": "C2/m", "cell": {"a": 10.536, "b": 6.112, "c": 6.089, "beta": 125.2}, "sites": [["Na", "2a", 0, 0, 0], ["In", "4i", 0.2509, 0, 0.7491], ["V", "2d", 0, 0.5, 0.5], ["F", "4i", 0.2698, 0, 0.2451], ["F", "8j", 0.0132, 0.2696, 0.2832]]}}, "values": {"formation_energy_eV_per_atom": -2.609, "energy_above_hull_meV_per_atom": 50, "band_gap_eV": 1.71, "gap_is_direct": false, "least_direct_gap_eV": 1.83, "density_g_per_cm3": 4.57, "volume_Å3_per_atom": 15.18, "magnetic_order": "ferromagnetic", "kind_of_order_is_decided_in_this_method": false, "net_moment_μB_per_formula_unit": 2.0, "dimensions_of_bonding": 3, "is_polar": false, "nearest_neighbours_Å": {"V–F": 1.95, "Na–F": 2.28, "In–F": 2.87}, "neighbours": {"Na": "6 F at 2.28 Å [NaF₆ octahedron, angles 87 to 93°]", "In": "12 F (3 at 2.87, 6 at 2.97 and 3 at 3.19 Å) [InF₁₂ cuboctahedron]", "V": "6 F at 1.95 Å [VF₆ octahedron]", "F": "1 V at 1.95 Å, 1 Na at 2.28 Å and 4 In (1 at 2.87, 2 at 2.97 and 1 at 3.19 Å)"}, "shortest_distances_of_other_pairs_Å": {"In–V": 3.61, "Na–In": 3.62}, "lowest_mixture_of_other_formulas": [{"formula": "NaVF4", "space_group": "P2_1/c", "share_of_atoms": 0.6, "formation_energy_eV_per_atom": -3.175}, {"formula": "InF2", "space_group": "C2/c", "share_of_atoms": 0.3, "formation_energy_eV_per_atom": -2.512, "structure_is_from": "Alexandria"}, {"formula": "In", "share_of_atoms": 0.1}], "energy_above_that_mixture_meV_per_atom": 50}, "notes_on_the_results": {"notes": ["Another state ties with parallel spins, which are shown by convention.", "The lowest orders that were compared lie within 1 meV per magnetic atom of each other, so in this method the crystal would order only below about 10 K, if at all, unless other pairs of spins couple more strongly.", "The crystal's relaxation began in space group C2/m with 10 atoms in the primitive cell, and ended within 0.03 Å of the higher symmetry of space group R-3m.", "Through its 6 F, Na shares faces with 8 In, and corners with 6 V. Through its 12 F, In shares faces with 4 Na, 6 In and 4 V, and corners with 12 In. Through its 6 F, V shares faces with 8 In, and corners with 6 Na.", "The magnetic order is undecided, since the lowest states are too close to rank with confidence.", "The gap depends on the order: in r²SCAN+U and on the same k-points, another state, with opposed spins and no net moment, has a gap that is 0.07 eV wider.", "Occupations of the d shells' natural orbitals, out of 1 for each spin, with U = 1 eV on V: V, majority 0.99 × 2, 0.20 × 2, 0.11 and minority 0.18 × 2, 0.09, 0.07 × 2.", "The electrons with a U may settle in several states, and this is the lowest that a search found in this cell.", "The band gap is indirect, from the zone-boundary point k = (0, 0.5, 1) to Γ. Both edges of the gap belong to the majority spin. The least direct gap within one spin lies at the zone-boundary point k = (0, 0.5, 1). Here k is in the reciprocal axes of the conventional cell."]}, "run_times": {"relaxation_and_ground_state": ["The learned potential PET-OMat, first guess at the structure, which DFT may not use (10 atoms): 9 s on 4 vCPUs (AMD EPYC).", "r²SCAN+U single point, 9 runs: from 7 s (10 atoms, 36 k-points, spin-polarised, light settings) to 21 s (20 atoms, 32 k-points, spin-polarised, light settings) on 4 vCPUs, summing to 2.1 min.", "r²SCAN+U single point (20 atoms, 32 k-points, spin-polarised, light settings): 10 s on 16 vCPUs (Intel Xeon).", "r²SCAN+U search for the lowest filling of the orbitals, 2 runs (10 atoms, 16 k-points, spin-polarised, light settings): 7 to 59 s each on 4 vCPUs (Intel Xeon).", "r²SCAN+U relaxation, 4 runs (spin-polarised): from 13 s (20 atoms, 120 k-points, 2 steps) to 51 s (20 atoms, 36 k-points, 10 steps) on 16 vCPUs, summing to 2.0 min.", "r²SCAN+U single point with band energies, 2 runs (10 atoms, 240 k-points, spin-polarised): 10 s (bands at 42 k-points) and 20 s (bands at 134 k-points) on 16 vCPUs.", "Together these used 56 vCPU-minutes."]}}